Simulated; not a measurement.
{"formula": "Ti4Co2In5", "space_group": "P2/m", "property": "magnetic moments under pressure", "method": {"name": "r²SCAN, from cells of slightly less and more volume with the shape and atoms relaxed, at 0 K", "program": "dft", "known_error": "In our tests of r²SCAN on three strongly magnetic metals, the net moment's fall with pressure was within 12% of the measured one in two of them, but three times too small in YFe₂, and in 29 crystals whose d ln m/d ln V was 1 or more, another meta-GGA found no magnetic order in half, and typically differed by a factor of two in the rest."}, "notes": ["The remaining notes are on the crystal's structure and ground state.", "r²SCAN puts the magnetic metals Cr, Fe and Co too low in energy beside many of their compounds, so one that has been made can seem unstable, most of all where that element is among its competing phases.", "r²SCAN can give a metal moments that are too large, or that the real one lacks, and can choose the wrong order."], "structure": {"cell": {"a": 7.306, "b": 3.067, "c": 8.845, "beta": 95.15}, "sites": [["Ti", "2m", 0.3092, 0, 0.1609], ["Ti", "2m", 0.3074, 0, 0.563], ["Co", "2n", 0.4214, 0.5, 0.3671], ["In", "1b", 0, 0.5, 0], ["In", "2n", 0.038, 0.5, 0.3369], ["In", "2n", 0.3505, 0.5, 0.8608]], "relaxed_in": "r²SCAN", "starting_structure": "a calculated one, made by putting other elements into a structure from the Materials Project or the Crystallography Open Database and relaxing it with the learned potential PET-OMat"}, "values": {"log_moment_slope_with_log_volume": 3.61, "hydrostatic_bulk_modulus_GPa": 103}, "ground_state": {"method": "r²SCAN", "program": "dft", "energy_above_hull_meV_per_atom": 15, "magnetic_order": "antiferromagnetic"}, "notes_on_the_results": {"notes": ["With 2% less and more volume (steps of 0.02 in ln V), and the shape and atoms relaxed, in the same magnetic order, the pressure changes by +2.16 and −1.95 GPa, which is a bulk modulus of 103 GPa. Each 1% of volume changes a by 0.36%, b by 0.33% and c by 0.31%, and the angles too.", "The integral of the spin density's size, which is 0.28 μB per atom, changes by −6.85% when squeezed and by +7.59% when stretched, so d ln m/d ln V is 3.61."]}, "run_times": {"this_property": ["r²SCAN relaxation in a fixed cell, 7 runs (11 atoms, 440 k-points, spin-polarised): from 1.7 min to 4.4 min (both of those: 4 steps) on 16 vCPUs, summing to 20 min."]}}